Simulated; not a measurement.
{"formula": "PbC4NH5S2", "space_group": "P-1", "property": "Seebeck coefficient against doping and temperature", "of": {"carriers": "electrons"}, "method": {"name": "Boltzmann equation at a constant relaxation time, on HSE06's bands with spin–orbit coupling, as our own script fitted them to its levels and r²SCAN's", "program": "The DFT code and BoltzTraP2 26.3.1", "known_error": "In our only tests with gaps over 1 eV in r²SCAN, on three oxides and TiCoSb, whose gaps reach 2.2 eV, it fell short of all 14 measured coefficients, typically by a third."}, "notes": ["BoltzTraP2 interpolated the bands from 519 k-points that symmetry leaves distinct, and misses further points near the edges by about 1 meV.", "Each mass is that of one parabolic band with as many electrons and the same conductivity or Seebeck coefficient.", "While one sign of carrier conducts, the coefficient depends on how the relaxation time changes with energy, and not on its length. The second set of values has scattering in proportion to the density of states, which in doped crystals missed measurements by more, nearly always falling short, and sometimes had the wrong sign.", "The highest power factor is sought among the dopings of 10¹⁷ to 10²¹ per cm³ that give the coefficient the carriers' own sign, and leave the Fermi level within 0.5 eV of the gap.", "Doping only moves the Fermi level in the static crystal's bands, which is crude at 10²¹ per cm³. Phonon drag and polarons are left out, and whether the crystal can be so doped or so heated isn't calculated.", "The remaining notes are on the crystal's structure and ground state.", "The gap in r²SCAN is typically 20 to 30% too narrow, by our tests.", "With spin–orbit coupling a gap in r²SCAN is usually too narrow, so it needn't be nearer the real one than the gap without."], "caution": "Some of these results are doubtful; see the notes after them.", "values": {"net_doping_per_cm3": [1e+18, 1e+19, 1e+20, 1e+21], "seebeck_coefficient_microvolt_per_K": {"300 K": [-652, -454, -260, -93], "600 K": [-720, -522, -324, -126], "900 K": [-742, -544, -345, -141]}, "seebeck_coefficient_with_scattering_by_density_of_states_microvolt_per_K": {"300 K": [-589, -392, -201, -53], "600 K": [-680, -482, -286, -104], "900 K": [-721, -523, -325, -131]}, "seebeck_coefficient_by_axis_microvolt_per_K": {"best conducting": {"300 K": [-651, -453, -259, -89], "600 K": [-716, -518, -320, -121], "900 K": [-737, -539, -340, -135]}, "second": {"300 K": [-653, -455, -261, -102], "600 K": [-731, -533, -335, -142], "900 K": [-760, -562, -364, -164]}, "third": {"300 K": [-674, -476, -286, -139], "600 K": [-753, -554, -357, -156], "900 K": [-766, -568, -368, -161]}}, "conductivity_over_relaxation_time_1e18_per_ohm_m_s": {"300 K": [0.016, 0.16, 1.5, 12], "600 K": [0.012, 0.12, 1.1, 9.5], "900 K": [0.0089, 0.089, 0.87, 7.5]}, "conductivity_over_relaxation_time_by_axis_1e18_per_ohm_m_s": {"best conducting": {"300 K": [0.04, 0.39, 3.8, 30], "600 K": [0.028, 0.28, 2.8, 23], "900 K": [0.021, 0.21, 2.1, 17]}, "second": {"300 K": [0.0067, 0.067, 0.65, 5.2], "600 K": [0.0051, 0.051, 0.51, 4.4], "900 K": [0.0042, 0.042, 0.42, 3.7]}, "third": {"300 K": [0.0015, 0.015, 0.15, 1.5], "600 K": [0.0014, 0.014, 0.14, 1.4], "900 K": [0.0013, 0.013, 0.13, 1.2]}}, "fermi_level_above_the_conduction_band_bottom_eV": {"300 K": [-0.13, -0.07, -0.01, 0.08], "600 K": [-0.33, -0.21, -0.09, 0.06], "900 K": [-0.54, -0.36, -0.18, 0.02]}, "conductivity_mass_in_electron_masses": {"300 K": [1.8, 1.8, 1.8, 2.3], "600 K": [2.4, 2.4, 2.5, 3.0], "900 K": [3.2, 3.2, 3.2, 3.8]}, "seebeck_mass_in_electron_masses": {"300 K": [3.4, 3.4, 3.4, 3.3], "600 K": [2.9, 2.9, 2.9, 2.4], "900 K": [2.3, 2.3, 2.3, 1.9]}, "highest_power_factor_over_relaxation_time_1e10_W_per_m_K2_s": {"300 K": 13, "600 K": 18, "900 K": 17}, "doping_at_that_power_factor_per_cm3": {"300 K": 4e+20, "600 K": 5e+20, "900 K": 5e+20}, "seebeck_coefficient_at_that_power_factor_microvolt_per_K": {"300 K": -159, "600 K": -189, "900 K": -197}, "gap_of_these_bands_eV": 2.65}, "structure": {"cell": {"a": 7.124, "b": 7.154, "c": 8.421, "alpha": 85.14, "beta": 65.92, "gamma": 61.74}, "sites": [["N", "2i", 0.1022, -0.1463, 0.2782], ["H", "2i", -0.0009, -0.0292, 0.2272], ["H", "2i", 0.0979, 0.7627, 0.5215], ["H", "2i", 0.1808, 0.0696, 0.4775], ["H", "2i", 0.2617, 0.8484, 0.2251], ["H", "2i", 0.4815, 0.1805, 0.4403], ["Pb", "2i", 0.1791, 0.4907, 0.1357], ["C", "2i", 0.0004, 0.0974, 0.5303], ["C", "2i", 0.4073, 0.4009, 0.6423], ["C", "2i", 0.4182, 0.5849, 0.6752], ["C", "2i", 0.4871, 0.3228, 0.4675], ["S", "2i", 0.3089, 0.2586, 0.8086], ["S", "2i", 0.313, 0.7141, 0.8857]], "relaxed_in": "r²SCAN", "starting_structure": "a measured one from the Crystallography Open Database"}, "ground_state": {"method": "r²SCAN", "program": "dft", "energy_above_hull_meV_per_atom": 148, "magnetic_order": "none"}, "notes_on_the_results": {"notes": ["The bands are r²SCAN's, corrected by a fit to HSE06's own levels at 39 k-points. Near the edges the fit misses a point that is left out of it by about 2 meV, on average.", "The bands have a gap of 2.65 eV, against a gap of 2.16 eV in r²SCAN with spin–orbit coupling.", "Within 0.3 eV of their bottom, the conduction bands have minima at Γ (one valley).", "The values without an axis are for grains of all orientations side by side. In so low a symmetry the axes are the conductivity's principal ones, which are found anew at each doping and temperature. It can conduct under 5% as well along the third as it does at best, so the coefficient there is of little use.", "The remaining notes are on the crystal's structure and ground state.", "The crystal's relaxation moved far from the starting structure.", "Its cell's c ends 7% longer than in the measured structure from which it began, which is beyond the usual error."]}, "run_times": {"this_property": ["r²SCAN+SOC single point with band energies, 8 runs (26 atoms, 40 k-points): from 15 s (bands at 7 k-points) to 69 s (bands at 129 k-points) on 16 vCPUs (AMD EPYC), summing to 5.4 min.", "Gaussian-process model of a hybrid's correction to the bands, 3 runs: 2 s each on 4 vCPUs (Intel Xeon), summing to 6 s.", "HSE06+SOC single point with band energies, 2 runs (26 atoms, 12 k-points, light settings): 2.0 min (bands at 18 k-points) and 2.0 min (bands at 14 k-points) on 16 vCPUs (AMD EPYC).", "BoltzTraP2, band interpolation and Boltzmann transport (26 atoms, 6 bands, 519 irreducible k-points): 5 s on 4 vCPUs (Intel Xeon).", "BoltzTraP2, band interpolation and search for valleys (26 atoms, 6 bands, 519 irreducible k-points): 4 s on 4 vCPUs (Intel Xeon).", "Together these used 2.5 vCPU-hours."]}}